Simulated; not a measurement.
{"series": "infrared bands: on hydroxylated MgO(111), with 13.1 bridging OH per nm²: HfL₄ binds at O–H and loses L as HL", "what_changes": "the ligand L", "about": "These values are gathered from the members' own records, and the series may have further members that aren't given here. A pair of members is compared in the methods that have both. The methods disagree on it if two put it in opposite orders, each by more than any stated margin, and it's otherwise too close to tell if one is within that margin. Signs are counted likewise. A percentage is null where the mean size is within the margin. Agreement between methods doesn't show that they're right.", "quantities": [{"quantity": "the harmonic wavenumber of the mean O–H stretch of hydrogen-bonded OH on three A, after the step, in cm⁻¹", "methods_and_checks": ["Plane-wave PAW DFT on slabs in VASP 6.6.1, with each method's force constants at its own minimum, for the atoms around the named group alone. In the quantity's name, M stands for an added group's central atom, A for one of the face's own atoms other than C, N, O or a chalcogen, and Hal for a halogen. A mean is over r²SCAN+rVV10's modes of that motion, by our code's assignment, whatever their phase or intensity, so neither it nor a highest mode need be where a member's band peaks. The other methods' modes are matched to those. Anharmonicity, which these values lack, lowers a stretch of H by about 4%, or more if it's hydrogen-bonded. Against 27 measured bands of groups on oxides and nitrides, mostly as powders or films, r²SCAN+rVV10's wavenumbers (with anharmonicity for stretches of H, and otherwise harmonic) are a median 1.5% off, or 27 cm⁻¹, with 11 too high. 25 are within 6%, and the worst is 9% off. Of 24 differences of 20 cm⁻¹ or more between like bands, 19 have the right sign, and their median error is 60%. 2 more measured bands couldn't be matched with a calculated one. 1 hadn't finished, and couldn't turn the verdict. That missed our marks, which were a median of 2.5%, nine in ten within 6%, four signs in five, and differences to 50%."], "members": [{"member": "Cl", "note": "Here it's the mean O–H stretch of hydrogen-bonded OH on three Mg.", "r²SCAN+rVV10": 3716.0, "rev-vdW-DF2": 3580.0, "PBEsol": 3549.0}, {"member": "NMe₂", "note": "Here it's the mean O–H stretch of hydrogen-bonded OH on three Mg.", "r²SCAN+rVV10": 3534.0, "rev-vdW-DF2": 3384.0, "PBEsol": 3314.0}], "agreement": {"margin": 10.0, "all methods": {"on_each_member's_sign": {"agree": 2, "disagree": 0}, "on_each_pair's_order": {"agree": 1, "disagree": 0}}, "rev-vdW-DF2 against r²SCAN+rVV10": {"on_each_member's_sign": {"agree": 2, "disagree": 0}, "on_each_pair's_order": {"agree": 1, "disagree": 0}, "mean_difference": -143.0, "mean_absolute_difference_as_percent_of_the_mean_size": 3.9, "mean_absolute_difference_in_changes_between_members_as_percent_of_their_mean_size": 7.7}, "PBEsol against r²SCAN+rVV10": {"on_each_member's_sign": {"agree": 2, "disagree": 0}, "on_each_pair's_order": {"agree": 1, "disagree": 0}, "mean_difference": -194.0, "mean_absolute_difference_as_percent_of_the_mean_size": 5.3, "mean_absolute_difference_in_changes_between_members_as_percent_of_their_mean_size": 29.1}}}, {"quantity": "the harmonic wavenumber of the mean O–H stretch of weakly hydrogen-bonded OH on three A and M, after the step, in cm⁻¹", "methods_and_checks": ["Plane-wave PAW DFT on slabs in VASP 6.6.1, with each method's force constants at its own minimum, for the atoms around the named group alone. In the quantity's name, M stands for an added group's central atom, A for one of the face's own atoms other than C, N, O or a chalcogen, and Hal for a halogen. A mean is over r²SCAN+rVV10's modes of that motion, by our code's assignment, whatever their phase or intensity, so neither it nor a highest mode need be where a member's band peaks. The other methods' modes are matched to those. Anharmonicity, which these values lack, lowers a stretch of H by about 4%, or more if it's hydrogen-bonded. Against 27 measured bands of groups on oxides and nitrides, mostly as powders or films, r²SCAN+rVV10's wavenumbers (with anharmonicity for stretches of H, and otherwise harmonic) are a median 1.5% off, or 27 cm⁻¹, with 11 too high. 25 are within 6%, and the worst is 9% off. Of 24 differences of 20 cm⁻¹ or more between like bands, 19 have the right sign, and their median error is 60%. 2 more measured bands couldn't be matched with a calculated one. 1 hadn't finished, and couldn't turn the verdict. That missed our marks, which were a median of 2.5%, nine in ten within 6%, four signs in five, and differences to 50%."], "members": [{"member": "Cl", "note": "Here it's the mean O–H stretch of weakly hydrogen-bonded OH on Hf and three Mg.", "r²SCAN+rVV10": 3680.0, "rev-vdW-DF2": 3551.0, "PBEsol": 3541.0}, {"member": "NMe₂", "note": "Here it's the mean O–H stretch of weakly hydrogen-bonded OH on Hf and three Mg.", "r²SCAN+rVV10": 3747.0, "rev-vdW-DF2": 3619.0, "PBEsol": 3610.0}], "agreement": {"margin": 10.0, "all methods": {"on_each_member's_sign": {"agree": 2, "disagree": 0}, "on_each_pair's_order": {"agree": 1, "disagree": 0}}, "rev-vdW-DF2 against r²SCAN+rVV10": {"on_each_member's_sign": {"agree": 2, "disagree": 0}, "on_each_pair's_order": {"agree": 1, "disagree": 0}, "mean_difference": -128.0, "mean_absolute_difference_as_percent_of_the_mean_size": 3.5, "mean_absolute_difference_in_changes_between_members_as_percent_of_their_mean_size": 1.5}, "PBEsol against r²SCAN+rVV10": {"on_each_member's_sign": {"agree": 2, "disagree": 0}, "on_each_pair's_order": {"agree": 1, "disagree": 0}, "mean_difference": -138.0, "mean_absolute_difference_as_percent_of_the_mean_size": 3.7, "mean_absolute_difference_in_changes_between_members_as_percent_of_their_mean_size": 3.0}}}, {"quantity": "the harmonic wavenumber of the highest heavy-atom stretch of O on three A and M, after the step, in cm⁻¹", "methods_and_checks": ["Plane-wave PAW DFT on slabs in VASP 6.6.1, with each method's force constants at its own minimum, for the atoms around the named group alone. In the quantity's name, M stands for an added group's central atom, A for one of the face's own atoms other than C, N, O or a chalcogen, and Hal for a halogen. A mean is over r²SCAN+rVV10's modes of that motion, by our code's assignment, whatever their phase or intensity, so neither it nor a highest mode need be where a member's band peaks. The other methods' modes are matched to those. Anharmonicity, which these values lack, lowers a stretch of H by about 4%, or more if it's hydrogen-bonded. Against 27 measured bands of groups on oxides and nitrides, mostly as powders or films, r²SCAN+rVV10's wavenumbers (with anharmonicity for stretches of H, and otherwise harmonic) are a median 1.5% off, or 27 cm⁻¹, with 11 too high. 25 are within 6%, and the worst is 9% off. Of 24 differences of 20 cm⁻¹ or more between like bands, 19 have the right sign, and their median error is 60%. 2 more measured bands couldn't be matched with a calculated one. 1 hadn't finished, and couldn't turn the verdict. That missed our marks, which were a median of 2.5%, nine in ten within 6%, four signs in five, and differences to 50%."], "members": [{"member": "Cl", "note": "Here it's the highest heavy-atom stretch of O on Hf and three Mg.", "r²SCAN+rVV10": 712.0, "rev-vdW-DF2": 697.0, "PBEsol": 705.0}, {"member": "NMe₂", "note": "Here it's the highest heavy-atom stretch of O on Hf and three Mg.", "r²SCAN+rVV10": 675.0, "rev-vdW-DF2": 659.0, "PBEsol": 659.0}], "agreement": {"margin": 10.0, "all methods": {"on_each_member's_sign": {"agree": 2, "disagree": 0}, "on_each_pair's_order": {"agree": 1, "disagree": 0}}, "rev-vdW-DF2 against r²SCAN+rVV10": {"on_each_member's_sign": {"agree": 2, "disagree": 0}, "on_each_pair's_order": {"agree": 1, "disagree": 0}, "mean_difference": -15.5, "mean_absolute_difference_as_percent_of_the_mean_size": 2.2, "mean_absolute_difference_in_changes_between_members_as_percent_of_their_mean_size": 2.7}, "PBEsol against r²SCAN+rVV10": {"on_each_member's_sign": {"agree": 2, "disagree": 0}, "on_each_pair's_order": {"agree": 1, "disagree": 0}, "mean_difference": -11.5, "mean_absolute_difference_as_percent_of_the_mean_size": 1.7, "mean_absolute_difference_in_changes_between_members_as_percent_of_their_mean_size": 24.3}}}]}